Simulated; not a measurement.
{"formula": "GdBi3O4Br4", "space_group": "P4mm", "property": "refractive index and optical absorption", "method": {"name": "r²SCAN+rVV10 by independent particles, moved to HSE06's gap, without excitons, local fields, phonons or spin–orbit coupling", "program": "dft", "known_error": "We have no test on magnets, and in our tests on 54 other crystals with direct gaps over 1.2 eV, it missed the refractive index measured below the gap by 3% on average."}, "notes": ["In a magnet one shift for all transitions is crude, and those within an ion's own shell, which colour many such crystals, are missing. Local fields would lower the index and the absorption most for light polarised perpendicular to its layers. In our tests on four layered semiconductors, that index less the one within the layers was 0.2 to 0.6 too high, so a large birefringence may be half the real one, and a small one many times too small or of the wrong sign. If p, d or f levels of Bi form a band edge, spin–orbit coupling mixes them, which can brighten a weak or forbidden transition, though not one that parity forbids, and can shrink the spread between polarisations. r²SCAN+rVV10 misplaces the f levels of Gd, so the transitions from or to them are unreliable.", "Spin–orbit coupling, which is left out, narrows the band gap by an estimated 0.39 eV, and may move the onsets by as much. A solar cell's efficiency could be far from this one.", "The onsets share the error of HSE06's gap. In our tests on 56 compounds of Tl, Pb or Bi, HSE06 without spin–orbit coupling missed the measured gap by 0.5 eV on average, and was usually too wide.", "The remaining notes are on the crystal's structure and ground state.", "Without spin–orbit coupling, a wide gap in r²SCAN+rVV10 of an oxide of Bi is typically within about 10% of the measured edge of absorption.", "With spin–orbit coupling a gap in r²SCAN+rVV10 is usually too narrow, so it needn't be nearer the real one than the gap without.", "r²SCAN+rVV10 can choose the wrong magnetic order, or give one to a crystal that really has none."], "caution": "The crystal's structure or ground state is in some doubt; see the notes after the results.", "structure": {"cell": {"a": 3.912, "c": 16.231}, "sites": [["Gd", "1a", 0, 0, 0], ["Bi", "1a", 0, 0, 0.4982], ["Bi", "1b", 0.5, 0.5, 0.1478], ["Bi", "1b", 0.5, 0.5, 0.6519], ["O", "2c", 0.5, 0, 0.0719], ["O", "2c", 0.5, 0, 0.5759], ["Br", "1a", 0, 0, 0.2463], ["Br", "1a", 0, 0, 0.7494], ["Br", "1b", 0.5, 0.5, 0.4044], ["Br", "1b", 0.5, 0.5, 0.9053]], "relaxed_in": "r²SCAN+rVV10", "starting_structure": "a calculated one, made by putting other elements into a structure from the Materials Project or the Crystallography Open Database and relaxing it with the learned potential PET-OMat"}, "values": {"refractive_index_at_long_wavelengths": 2.36, "electronic_permittivity": 5.56, "refractive_index_at_589_nm": 2.46, "refractive_index_at_589_nm_by_polarisation": {"across c": 2.52, "along c": 2.33}, "birefringence_at_long_wavelengths": 0.169, "birefringence_at_589_nm": 0.193, "abbe_number": 18, "onset_of_direct_absorption_at_1_per_μm_eV": 3.82, "onset_above_band_gap_eV": 0.9, "onset_of_direct_absorption_at_10_per_μm_eV": 4.32, "direct_absorption_at_589_nm_per_μm": 0, "efficiency_of_an_ideal_solar_cell_0.5_μm_thick_by_direct_absorption_percent": 0.4}, "ground_state": {"method": "r²SCAN+rVV10", "program": "dft", "energy_above_hull_meV_per_atom": 3, "magnetic_order": "antiferromagnetic"}, "notes_on_the_results": {"notes": ["Every transition is moved up by 0.56 eV, which makes the least direct gap 3.34 eV, as in HSE06. The band gap in HSE06 is 2.92 eV, and without phonons nothing is absorbed between the two.", "The transition across r²SCAN+rVV10's least direct gap is weak: its Kane energy 2|p|²/m is 0.09 eV, as a mean over polarisations (0.00 across c and 0.27 along c). The first transition at that point whose mean Kane energy is 1 eV or more lies 0.45 eV higher.", "Direct absorption that is under 1 per μm, but can still matter in a thick piece, begins at the least direct gap of 3.34 eV.", "Some polarisation reaches 1 per μm at 3.78 eV, and at 3.88 eV all of them do, a spread of 0.11 eV. By axis, it is first reached at 3.88 eV across c and 3.78 eV along c.", "Up to 10 eV, the mean ε₂, smoothed by 0.1 eV, has a peak of 11 at 5.9 eV.", "Sunlight (AM1.5G) offers 2.3 mA/cm² above the band gap of 2.92 eV, of which a film 500 nm thick on a mirror, with no reflection at its front, absorbs 0.2 by direct transitions. With only the radiative loss of a perfect absorber with that gap, a film's efficiency would be 0.4%. With so indirect a gap a real film also absorbs with a phonon's help, as silicon does, and could be far more efficient.", "The remaining notes are on the crystal's structure and ground state.", "The crystal's relaxation moved far from the starting structure."]}, "run_times": {"this_property": ["HSE06 single point with band energies (24 atoms, 25 k-points, bands at 5 k-points, spin-polarised): 2.4 min on 16 vCPUs (Intel Xeon).", "r²SCAN+rVV10 single point with independent-particle optics (24 atoms, 100 k-points, 50-point k-mesh for the optics, 234 bands, k·p interpolation between the k-points, spin-polarised): 1.8 min on 16 vCPUs (Intel Xeon).", "r²SCAN+rVV10 single point with independent-particle optics (24 atoms, 100 k-points, 1 k-point for the optics, 68 empty bands, spin-polarised): 1.8 min on 16 vCPUs (Intel Xeon).", "Together these used 97 vCPU-minutes."]}}